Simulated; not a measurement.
{"formula": "Pd5GaAs", "space_group": "P4/mmm", "property": "electron–phonon coupling and superconductivity", "method": {"name": "An attempt at harmonic phonons and their coupling to the electrons by linear response in r²SCAN, without spin–orbit coupling, and then at the isotropic Eliashberg equations, with an assumed μ* of 0.13, the conventional value (arXiv:cond-mat/9604124), which we take at the phonons' root mean square energy", "program": "dft", "known_error": "In our tests, several metals that have been made had an imaginary phonon in PBEsol, and of the 48 that didn't, three had one in r²SCAN."}, "notes": ["The DFT code relaxed the crystal again in r²SCAN, where its volume is the same. Linear response gave its harmonic phonons and their coupling to the electrons, on a mesh that stands for a supercell 12 Å wide. The electrons' smearing of 0.4 eV, with which the phonons were calculated, can hide a weak charge-density wave. For the sums over the Fermi surface, the phonons and their coupling were interpolated onto a much denser mesh."], "caution": "Some of these results are doubtful; see the notes after them.", "structure": {"cell": {"a": 3.957, "c": 6.889}, "sites": [["Pd", "1a", 0, 0, 0], ["Pd", "4i", 0, 0.5, 0.2786], ["Ga", "1c", 0.5, 0.5, 0], ["As", "1b", 0, 0, 0.5]], "relaxed_in": "r²SCAN", "starting_structure": "a calculated one from the Materials Project"}, "values": {"electron_phonon_coupling_lambda": null, "superconducting_temperature_K": null}, "ground_state": {"method": "r²SCAN", "program": "dft", "energy_above_hull_meV_per_atom": 0, "magnetic_order": "none"}, "notes_on_the_results": {"notes": ["No value is given. In r²SCAN it has an imaginary harmonic phonon, of 2.8i meV at q = (0.5, 0.5, 0.5) in the reciprocal axes of the cell that is given. The crystal may distort, or be held by its atoms' own motion, or the functional may be wrong. A mode this small can also come from too few k-points. In that phonon, Pd has 100% of the atoms' mean square displacement. That displacement is 100% in the plane of a and b. Of the mean square motion between Pd and its nearest neighbours (Ga, Pd and As), nearly all is across the bonds. The run stops at the first phonon past about 2.5i meV, so any that it hadn't reached may be more strongly imaginary. There were 2 runs, in which the phonons' mesh, the k-points and the Fermi surface's mesh stood for supercells of the following widths. At 12, 36 and 95 Å, some phonons came out imaginary between the calculated wavevectors, and λ was 0.15. At 14, 27 and 110 Å, a calculated phonon was imaginary, at 2.8i meV. The last run that gave numbers is the one at 12, 36 and 95 Å.", "The run's numbers follow all the same. They may be far off.", "Coupling: λ = 0.15, with 0.12 states per eV per atom at r²SCAN's Fermi level. The phonons that couple have a logarithmic mean of 9.5 meV and a root mean square of 13.2 meV, so λ⟨ω²⟩ = 27 meV². That product goes inversely as the mass of the atoms that move, so it weighs light atoms most, and compares the strength of scattering only between crystals of like masses. The highest phonon is 33.7 meV.", "Phonons under 8.7 meV give half of λ. By wavevector, the 26% of the zone that couples most strongly gives half. The three lowest of the 21 branches give 46%. By the atoms that move, Pd gives 0.13, Ga gives 0.02 and As gives 0.01.", "Transition: the isotropic Eliashberg equations give none down to 0.1 K with an assumed repulsion of μ* = 0.13, or even 0.10.", "The coupling makes the electrons 1 + λ = 1.15 times as heavy, and with that their heat capacity over the temperature is γ = 2.25 mJ/(mol K²) per formula unit. The bands alone give a plasma energy of E = 3.1 eV and a Fermi speed of v = 0.69 × 10⁶ m/s, in the mean over directions. With no isotropic transition, no gap, penetration depth or coherence length is given.", "With an eighth of the points on the mesh for the Fermi surface, λ comes out 1% higher. The full mesh's density of states is within 3% of the converged one. These numbers are from the run at 12, 36 and 95 Å. At q = (0.5, 0, 0), q = (0.5, 0, 0.5), q = (0.5, 0.5, 0) and q = (0.5, 0.5, 0.5) in the reciprocal axes of the cell that is given, where a distortion would double the primitive cell, the phonons are merely interpolated, so an instability there could be missed. The usual correction of the interpolated phonons, from the Fermi surface's mesh, couldn't be had, so they are interpolated plainly, which can put λ a fifth or more off."]}, "run_times": {"this_property": ["r²SCAN single point, 2 runs (7 atoms): 9 s (96 k-points) and 24 s (810 k-points) on 4 vCPUs (AMD EPYC).", "r²SCAN relaxation (7 atoms, 384 k-points, 3 steps): 13 s on 4 vCPUs (AMD EPYC).", "r²SCAN DFPT electron–phonon coupling with its ground state, Boltzmann resistivity and Eliashberg equations (7 atoms, 486 k-points, 18-point q-mesh, 9,216-point fine k- and q-mesh): 38 min on 60 vCPUs (Intel Xeon).", "r²SCAN DFPT electron–phonon coupling with its ground state, Boltzmann resistivity and Eliashberg equations, stopped early after an imaginary phonon (7 atoms, 144 k-points, 18-point q-mesh): 5.6 min on 60 vCPUs (Intel Xeon).", "Together these used 44 vCPU-hours."]}}